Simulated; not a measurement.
{"formula": "Y2W2O7", "space_group": "C2/m", "property": "lattice thermal conductivity", "of": {"temperature_K": 300}, "method": {"name": "the phonons' Boltzmann equation with three-phonon, four-phonon and isotope scattering but none by spins, and wave-like tunnelling between branches, on forces from r²SCAN+U", "program": "The DFT code, phono3py 4.13 and FourPhonon 1.3, with our own scripts for the force constants", "known_error": "Our test against measurement left out runs that failed such a check."}, "notes": ["The crystal is taken as perfectly ordered, and any mixing of its elements on one kind of site, as in a solid solution, would usually lower the conductivity, and greatly if their masses differ widely.", "An element's sites are numbered in the order in which the structure lists them.", "Wavevectors q are in the reciprocal axes of the conventional cell.", "The values leave out spin–orbit coupling.", "The remaining notes are on the crystal's structure and ground state.", "The gap in r²SCAN+U may be too narrow, but a U on Mo or W can also open a gap in a crystal that is really a metal.", "The magnetic orders were compared without spin–orbit coupling, which is strong on W, and can change which is lowest.", "r²SCAN+U can choose the wrong magnetic order, or give one to a crystal that really has none."], "caution": "Some of these results are doubtful; see the notes after them.", "structure": {"cell": {"a": 12.416, "b": 7.274, "c": 7.307, "beta": 123.97}, "sites": [["Y", "2a", 0, 0, 0], ["Y", "2c", 0, 0, 0.5], ["Y", "4e", 0.25, 0.25, 0], ["W", "2b", 0, 0.5, 0], ["W", "2d", 0, 0.5, 0.5], ["W", "4f", 0.25, 0.25, 0.5], ["O", "4i", 0.1243, 0, 0.8749], ["O", "4i", 0.1628, 0, 0.3929], ["O", "4i", 0.4094, 0, 0.1522], ["O", "8j", 0.1199, 0.2929, 0.1621], ["O", "8j", 0.1309, 0.2753, 0.6039]], "relaxed_in": "r²SCAN+U (U = 3 eV on W)", "starting_structure": "a calculated one from the Alexandria database"}, "values": {"conductivity_W_per_m_K": null}, "ground_state": {"method": "r²SCAN+U", "program": "dft", "energy_above_hull_meV_per_atom": 52, "magnetic_order": "antiferromagnetic", "kind_of_order_is_decided_in_this_method": false}, "notes_on_the_results": {"notes": ["The conductivity isn't settled, since the fitted force constants miss the cubic forces by 28.2%, where the limit is 25%. That is a failure of the fit, which in a magnet or a metal can come of the electrons changing their state as the atoms move.", "The solution itself came to 4.74 W/(m K), as a mean over directions. That and the figures below may be far off, and count as no values. The force constants were fitted to the forces in 36 randomly displaced supercells, with Born charges found by perturbation theory with PBEsol+U, on the crystal as relaxed in that, with a U of 6.2 eV on W.", "By direction, the solution came to 4.13 W/(m K) along a, 4.61 along b and 5.04 along c, and its principal values are 4.13, 4.61 and 5.47. The lowest lies along a.", "The forces are those of the antiferromagnetic state that was calculated, at 0 K. Its spins or orbitals then have less symmetry than the crystal, so the fit averages the force constants over their domains, and misses the harmonic forces by 2.8%. Heat that the spins carry is left out, and so is their scattering of phonons. That scattering would lower the lattice's part, above all where the spins are disordered. In our test at 300 K, MnF₂, MnO and MnTe, and NiO and Fe₂O₃ with a U, came out at 0.7 to 1.4 times their measured conductivities, but Cr₂O₃ at 3.4 times.", "The heat capacity is 2.61 MJ/(m³ K). In displacements as large as classical thermal motion's, the cubic forces are 15% of the harmonic ones. The strongest bonds set that figure, which says little of a loosely held atom. Over all the modes, most of which carry little heat, the phonons' widths are on average 3.7% of their frequencies. Four-phonon collisions make 6% of the scattering of those that carry the heat.", "Half of the heat is carried by phonons below 52 cm⁻¹, and nine tenths below 132, in a spectrum that reaches 775. Half is carried by free paths of over 71 nm, in modes that hold 0.29% of the heat capacity. Half is carried by phonons that are faster than 3.3 km/s, and half by those that live longer than 19 ps. These medians follow whichever modes still carry the heat, so more scattering can raise them.", "By frequency, 36% of the heat is carried below 40 cm⁻¹, and from there, in steps of 20 cm⁻¹, the shares are 27, 18, 3, 3, 4, 3 and 1%, with 5% above 180. By branch, counted from the lowest at each wavevector, the first 6 carry 27, 37, 20, 0, 1 and 1%, and the other 60 together 14%.", "These are the 8 modes with the largest shares of the heat on this mesh of 294 wavevectors, each with its number of equivalent wavevectors, its frequency, speed and lifetime, and their joint share: branch 2 at q = (0, 0, 1/7), ×2, 26 cm⁻¹, 3.3 km/s, 120 ps, 5.6%; branch 3 at q = (0, 0, 1/7), ×2, 54 cm⁻¹, 6.7 km/s, 25 ps, 4.9%; branch 2 at q = (1/3, 0, −1/7), ×2, 33 cm⁻¹, 3.5 km/s, 74 ps, 4.7%; branch 2 at q = (1/3, 1/7, −1/7), ×4, 40 cm⁻¹, 3.3 km/s, 48 ps, 4.2%; branch 1 at q = (0, 1/7, 0), ×2, 22 cm⁻¹, 3.3 km/s, 110 ps, 4.1%; branch 3 at q = (0, 1/7, 0), ×2, 41 cm⁻¹, 6.2 km/s, 31 ps, 4.1%; branch 1 at q = (0, 0, 1/7), ×2, 25 cm⁻¹, 3.1 km/s, 94 ps, 4.0%; branch 3 at q = (0, 1/7, 1/7), ×4, 66 cm⁻¹, 6.2 km/s, 12 ps, 3.2%. The modes nearest Γ also stand for the longer waves that the mesh misses, so their shares, and those of the lowest frequencies, depend on the mesh.", "It would be 6% higher without four-phonon scattering, the same with one isotope of each element, and the same by relaxation times. Tunnelling between modes gives 10% of it, or 0.49 W/(m K), which is left out of the shares of the heat above. Our own correction for the longest sound waves, which phono3py's mesh samples poorly, gives 20% of the conductivity. In grains of 100 nm, whose walls scatter every phonon, it is 2.80 W/(m K), or 59% as much. That includes 0.50 W/(m K) of tunnelling, which was calculated again with the walls' scattering added to the modes' widths. Of the heat in those grains, tunnelling aside, half is carried below 65 cm⁻¹ and nine tenths below 157, and the lowest three branches carry 70%. With tunnelling, the conductivity within such a grain is 2.56 W/(m K) along a, 2.80 along b and 2.80 along c. Tunnelling isn't calculated again for the mean values without four-phonon scattering and with one isotope of each element, but is held at 0.49 W/(m K).", "By the fitted force constants, the lowest optical mode at Γ is 81 cm⁻¹, with 97% of its kinetic energy on Y (50% on Y3 and 47% on Y1); and the lowest mode of the waves that double the cell, at q = (0, 0, 1/2), is 71 cm⁻¹, moving the atoms mostly along a, with 57% of its kinetic energy on Y (44% on Y3 and 12% on Y1), 33% on W (33% on W1) and 10% on O. A mode can be low because its atoms are heavy, so these shares needn't show which atom is held most loosely.", "A separate calculation of its harmonic spectrum, by frozen waves, found no imaginary mode at its own wavevectors.", "The remaining notes are on the crystal's structure and ground state.", "Another structure of this formula, one from the Materials Project in space group I4_1/a, lies 5 meV per atom below the crystal.", "The lowest calculated mixture of competing phases rests on the fitted energy of W, with which that metal's compounds are usually off by 0.1 eV for each of its atoms, and seldom by over 0.3. Alloys and other metal-rich compounds of W are left out in r²SCAN+U, and one of them might lower the mixture.", "The magnetic order is undecided, since the lowest states are too close to rank with confidence.", "In its magnetic order, a distortion shifts atoms by up to 0.05 Å, which is averaged out in the structure that is given.", "The ground state's band edges weren't searched for again with spin–orbit coupling, so its gap with that may be too wide."]}, "run_times": {"this_property": ["Drawing of randomly displaced supercells: 3 s on 4 vCPUs (Intel Xeon).", "r²SCAN+U single point, 18 runs (spin-polarised): from 2.0 min (132 atoms, 2×2×2 k-mesh) to 17 min (220 atoms, 3 k-points) on 16 vCPUs, summing to 93 min.", "r²SCAN+U single point, 18 runs (spin-polarised): from 7 s (132 atoms, 2×2×2 k-mesh) to 15 s (220 atoms, 8 k-points) on one H100 GPU, summing to 3.1 min.", "r²SCAN+U single point, 4 runs (132 atoms, 6 k-points, spin-polarised): 4.5 to 13 min each on 4 vCPUs (Intel Xeon), summing to 36 min.", "PBEsol+U single point, 2 runs (44 atoms, 24 k-points, spin-polarised): 19 to 34 s each on 16 vCPUs (AMD EPYC).", "PBEsol+U search for the lowest filling of the orbitals (44 atoms, 4 k-points, spin-polarised, light settings): 98 s on 4 vCPUs (AMD EPYC).", "PBEsol+U relaxation, 2 runs (44 atoms, spin-polarised): 54 s (72 k-points, 2 steps) and 1.7 min (24 k-points, 11 steps) on 16 vCPUs (AMD EPYC).", "PBEsol+U single point with band energies, 2 runs (44 atoms, 72 k-points, spin-polarised): 73 s (bands at 20 k-points) and 94 s (bands at 53 k-points) on 16 vCPUs (AMD EPYC).", "PBEsol+U DFPT permittivity and Born charges with their ground state (44 atoms, 30 k-points, further k-points of its own for the field's response, spin-polarised): 11 s on one H100 GPU.", "phono3py and FourPhonon, phonon Boltzmann transport with three-phonon scattering and randomly sampled four-phonon processes, after a fit of force constants to given forces (22 atoms, 294 three-phonon q-points): 6.1 min on 16 vCPUs (Intel Xeon).", "Together these used 31 vCPU-hours and 3.3 min of an H100."]}}